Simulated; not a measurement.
{"formula": "Ti2Zn2Al", "space_group": "Cmmm", "property": "a calculation that gave no result", "of": {"calculation": "magnetocrystalline anisotropy", "settings": {"functional": "r2SCAN", "self-consistent": false}}, "method": {"name": "magnetocrystalline anisotropy, for the crystal as relaxed in r²SCAN", "program": "dft"}, "notes": ["The remaining notes are on the crystal's structure and ground state.", "r²SCAN can give a metal moments that are too large, or that the real one lacks, and can choose the wrong order."], "caution": "The crystal's structure or ground state is in some doubt; see the notes after the results.", "structure": {"cell": {"a": 4.186, "b": 12.892, "c": 2.859}, "sites": [["Ti", "4i", 0, 0.1058, 0], ["Zn", "4j", 0, 0.2991, 0.5], ["Al", "2c", 0.5, 0, 0.5]], "relaxed_in": "r²SCAN", "starting_structure": "a calculated one from the Alexandria database"}, "ground_state": {"method": "r²SCAN", "program": "dft", "energy_above_hull_meV_per_atom": 21, "magnetic_order": "ferromagnetic", "kind_of_order_is_decided_in_this_method": false}, "notes_on_the_results": {"notes": ["The anisotropy is not settled, since the spins' response to spin–orbit coupling could not be solved.", "The remaining notes are on the crystal's structure and ground state.", "The magnetic order is undecided, since the lowest states are too close to rank with confidence."]}, "run_times": {"this_calculation": ["r²SCAN single point with force-theorem magnetic anisotropy, stopped by an error, 2 runs (5 atoms, 486 k-points, spin-polarised): 28 to 38 s each on 16 vCPUs (AMD EPYC)."]}}